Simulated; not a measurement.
{"step": "Ru(EtCp)(dmpd)* + O* → Ru(dmpd)* + cyclo[C(CH2CH3)CHCH(O)CHCH]*", "abbreviations": {"dmpd": "2,4-dimethylpentadienyl, C7H11", "EtCp": "ethylcyclopentadienyl, C7H9"}, "face": "Ru(10-11)", "about": "Part of a network of reactions for the thermal atomic layer deposition of Ru on itself. The slab was cut from the crystal at rev-vdW-DF2's lattice (a = 2.711, c = 4.276 Å), and is 6.5 Å thick, with its lowest 50% of atoms held. In rev-vdW-DF2 its surface energy is 10% above that of the lowest face that was tried, (0001). In rev-vdW-DF2's tests of this slab with Cl, CO and an adatom, a finer k-mesh than the energies' moved an energy of adsorption by up to 0.02 eV (1.0%), a wider cell (where the site was the same) by 0.008 eV (0.4%), and more held layers by 0.09 eV (4.8%), where the percentages are of those energies' mean size.", "method": "Plane-wave PAW DFT in our DFT code. rev-vdW-DF2 made the structures and vibrations, from starts that learned potentials proposed, and r²SCAN+rVV10, optB88-vdW and RPBE are single points on those structures. optB88-vdW is close kin to rev-vdW-DF2, so their agreement shows little, and RPBE has no dispersion, so it binds large fragments too weakly. A star marks what is adsorbed. Each fragment is alone in its cell on a clean face, where a film that grows is crowded and rough. Energies are electronic, with no zero-point energy unless they say so. The slab is Ru96, with its lowest 48 atoms held, in a cell of 1.59 nm² by 27.5 Å, with a dipole correction. Its k-mesh is 2×2 shifted for structures and 2×2 shifted for energies, which are extrapolated from a Gaussian smearing of 0.2 eV. Each energy had a search for lower electronic states. rev-vdW-DF2's also tested for a magnet, and the other methods have spin only where it found one. Wavenumbers are with the slab held still, so by the reduced mass the stretch of a bond to one of its atoms is too low, by up to about half where that atom is much the lighter. Reactants and products are each at their lowest found, and apart, from runs that aren't among those timed here. For a metal complex that any cycle doses, a whole silane, H2, O2, O3 and N2O, that is only among the forms in which it lands from the gas. Atoms count as bonded within 1.22 times the sum of their covalent radii plus 0.1 Å, and hollows of different stacking aren't told apart.", "search": "The learned potential PET-MAD began 64 scans, and refined the lowest. Another learned potential climbed from 32 copies of the lowest tops. DFT tried 2 of the lowest paths, and a lower one may exist. Moves between sites and conformers are taken to be faster than the step. One calculator jumped between all these structures, which is the likely cause of any warning on its trajectory's energy.", "known_errors": ["Against 15 barriers of small molecules on Ru, Rh, Ir and NiAl, derived from measurements (three are those of functionals that match molecular beams, one of them RPBE), the mean absolute error was 0.41 eV (46% of the mean size) in rev-vdW-DF2, 0.50 (55%) in r²SCAN+rVV10, 0.35 (39%) in optB88-vdW and 0.16 (18%) in RPBE. On average rev-vdW-DF2 put the 7 from the gas 0.56 eV (77%) too low, the 5 splittings on the surface 0.29 eV (31%) too low and the 3 recombinations 0.28 eV (22%) too high. In rev-vdW-DF2, 29 differences between them of over 0.2 eV (0.87 on average) were 58% off, and 86% had the right sign. So rev-vdW-DF2 missed our pass mark (0.2 eV and 25%, with differences under 50% off and 85% right in sign). RPBE met it. Trends between faces are barely tested. No measured case had a halogen, a precursor or a large ligand, or was on Mo or a silicide.", "In all 26 whole reactions that were checked against tabulated enthalpies (of metal halides, carbonyls and RuO₄), all four methods put the way from the gaseous precursor to the film too far uphill, by a mean 1.6 to 1.9 eV a molecule (47% to 57% of the mean size). Their spread doesn't show this error, and how it's shared among the steps is unknown.", "A random 162 steps were searched again on PET-MAD alone, about three times as hard and from another seed. In rev-vdW-DF2 its top was over 0.1 eV lower (about 14% of a typical barrier) in 24, and that much higher in 11. Only 10 of the lower ones were converged saddles that lead to the products, and those were at most 0.5 eV lower.", "As a test of the program alone, VASP made r²SCAN+rVV10 single points on the same structures for 1099 steps of smaller fragments without spin. Its barriers differed from our DFT code's by a mean 0.004 eV (0.6% of their mean size), and by at most 0.03."], "outcome": "On the lowest proposed path DFT couldn't converge this step's saddle, so the barrier is only an estimate, which may be too high or too low. The top is no stationary point: DFT relaxed it with its reacting coordinates held where PET-MAD's path was highest, and with springs on any other bond within the adsorbate that was about to part. Its distances from the slab were held too, as a first relaxation slid away from that point or was otherwise unsound. ", "reaction_energy_eV": {"rev-vdW-DF2": -2.24, "r²SCAN+rVV10": -2.41, "optB88-vdW": -2.18, "RPBE": -1.32, "range": "1.09 eV, 53% of their mean size (0.23 eV without RPBE)", "signs": "agree"}, "in_rev-vdW-DF2": {"apart": {"Ru(EtCp)(dmpd)*": "C to 1 Ru (×5)", "O*": "O to 3 Ru", "Ru(dmpd)*": "Ru to 5 Ru; C to 2 Ru; H to 1 Ru; C to 1 Ru (×3)", "cyclo[C(CH2CH3)CHCH(O)CHCH]*": "C to 1 Ru (×4); O to 2 Ru"}, "at_the_top": {"bonds_to_the_slab_Å": {"C28–Ru(s)": [2.18], "C30–Ru(s)": [2.21, 2.34], "C32–Ru(s)": [2.25, 2.32], "H33–Ru(s)": [1.99], "C34–Ru(s)": [2.31], "O36–Ru(s)": [1.99, 2.0, 2.05]}, "own_bonds_Å": {"Ru1–C2": 2.12, "Ru1–C5": 2.14, "C2–C5": 1.44, "C5–C6": 1.51, "Ru1–C10": 2.15, "C5–C10": 1.44, "Ru1–C12": 2.14, "C10–C12": 1.43, "Ru1–C13": 2.07, "C12–C13": 1.44, "C12–C16": 1.5, "C20–C24": 1.52, "C24–C27": 1.5, "C27–C28": 1.45, "C28–C30": 1.48, "Ru1–C32": 2.46, "C30–C32": 1.5, "C32–H33": 1.15, "Ru1–C34": 2.43, "C27–C34": 1.42, "C32–C34": 1.49}, "bader_charge_e": -0.98, "bader_charges_e": {"Ru1": 0.65, "C2": -0.11, "C5": -0.06, "C6": 0.02, "C10": -0.09, "C12": -0.06, "C13": -0.09, "C16": 0.01, "C20": 0.02, "C24": 0.05, "C27": -0.06, "C28": -0.15, "C30": -0.25, "C32": -0.27, "C34": -0.23, "O36": -0.89}, "work_function_eV": {"clean": 5.2, "with_it": 3.97}, "d_band_centre_of_the_bonded_atoms_when_clean_eV": -1.37, "largest_move_of_a_slab_atom_Å": 0.09, "wavenumbers_cm-1": "39i 42 44 52 56 64 86 97 110 144 157 162 169 180 190 199 227 235 273 299 324 330 337 345 380 422 427 429 444 471 477 516 521 535 539 583 595 718 734 748 755 766 801 832 840 852 853 871 886 911 929 960 961 975 979 988 996 1000 1007 1015 1041 1048 1048 1114 1135 1177 1185 1214 1233 1262 1279 1329 1338 1341 1353 1361 1362 1385 1395 1405 1421 1426 1434 1435 1442 1445 1463 1468 2423 2811 2843 2898 2928 2929 2942 2945 2974 2979 2983 2990 2997 3010 3027 3034 3049 3065 3070 3102"}}, "notes": ["Ru(EtCp)(dmpd)* is taken as it lands from the gas, with no full bond from its Ru to the slab. A form with one may be much lower, and may be the one in which it lands on another face.", "Whatever has over nine atoms other than H is in a wider cell than the rest. Each energy is taken against its own cell's clean slab."], "run_times": ["a search for a fragment's poses with the learned potential PET-MAD (131 atoms): 1,392 s on 16 vCPUs (AMD EPYC).", "a search for a step's saddles with the learned potential PET-MAD (132 atoms): 6,788 s on 16 vCPUs (AMD EPYC).", "rev-vdW-DF2 search for a saddle and its ends in our DFT code, with the learned potential PET-MAD choosing the steps (132 atoms): 18,594 s on 16 vCPUs (Intel Xeon).", "rev-vdW-DF2 relaxation of a slab in our DFT code (96 atoms): 107 s on 16 vCPUs (Intel Xeon).", "rev-vdW-DF2 single point on a slab in our DFT code, with a search for lower electronic states, 3 runs (96 to 132 atoms): 41 to 747 s each on 16 vCPUs (AMD EPYC).", "r²SCAN+rVV10 single point on a slab in our DFT code, with a search for lower electronic states, 2 runs (96 to 132 atoms): 284 to 1,484 s each on 16 vCPUs (AMD EPYC, Intel Xeon).", "optB88-vdW single point on a slab in our DFT code, with a search for lower electronic states, 2 runs (96 to 132 atoms): 58 to 168 s each on 16 vCPUs (AMD EPYC, Intel Xeon).", "RPBE single point on a slab in our DFT code, with a search for lower electronic states, 2 runs (96 to 132 atoms): 48 to 244 s each on 16 vCPUs (AMD EPYC, Intel Xeon).", "searches for saddles and their ends with a learned potential, and not DFT (132 atoms): 60 s on one shared H100.", "rev-vdW-DF2 relaxation of a held top in our DFT code, with the learned potential PET-MAD choosing the steps (132 atoms): 667 s on 16 vCPUs (Intel Xeon).", "rev-vdW-DF2 force constants of an adsorbate by finite differences in our DFT code, 6 runs (132 atoms): 1,329 to 2,744 s each on 16 vCPUs (AMD EPYC, Intel Xeon)."]}